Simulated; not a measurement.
{"material": "amorphous Si₃N₄", "defect": "interstitial Cl", "method": "These results are calculated by density functional theory, in the hybrid HSE06 unless a key names another functional. The film is modelled by 6 periodic cells, with no surface, which were chosen from 32 for a low energy, a wide gap and few dangling bonds. First learned NEP potentials quenched them from the melt at about 20 K/ps and a chosen density, with springs against gas molecules, and the learned PET-MAD-S 1.6 annealed those. r²SCAN then aged each by keeping whichever of over 100 local disturbances lowered it, and r²SCAN+rVV10 relaxed it to zero stress. Plain r²SCAN then relaxed its atoms once more. Each site is a random hollow of a cell. The film only relaxes about the defect, and isn't melted or annealed with it, so an impurity that was there during growth may be bonded otherwise. The search can move the defect by a bond or more, and to another place at each charge. Our plane-wave PAW DFT code relaxed each charge at fixed volume and spin, first in r²SCAN (500 eV) from distorted starts and from the neighbouring charges' structures, and then in HSE06 (450 eV) from the best of those, at Γ. Spin–orbit coupling and zero-point motion are left out. Charged cells have Kumagai and Oba's correction, and vertical levels that of Gake et al., both in our own code, with the film's dielectric constants from perturbation theory in r²SCAN, at Γ in one to three of its cells.", "known_error": "In our tests, mostly on vacancies, H and main-group guests in oxides and nitrides, a site's thermodynamic level in HSE06 moved by 0.05 eV in VASP at the same structures (root mean square), by 0.2 in a cell four times as large, and by 0.2 with 60% more starts, which moved a mean of six sites by 0.1. Most hardly moved, and a few by 1 eV or more. Those starts moved HSE06's vertical levels by 0.4 eV, and formation energies in both HSE06 and r²SCAN by 0.2, apart from two sites in Si₃N₄. Where we compared them, HSE06's gaps of such cells lay from about 1.5 eV under measured ones (SiO₂ and AlN) to about 1 over (Nb₂O₅), so whether a level near an edge is in a real film's gap isn't settled.", "check_against_measurements": "We found no measured level of an identified defect in an amorphous nitride. In HSE06, eleven vertical levels in amorphous oxides were 0.9 eV from measured absorption, photoemission and detrapping energies (root mean square), which misses our bar of 0.6, though an absorption also has the attraction that these leave out. The error in a change was 1.2 eV, against 2.1 for predicting none. HSE06's thermodynamic levels in two silicate glasses failed against redox potentials in melts: under 80% of pairs were in order, and changes were worse than predicting none. A melt compensates each charge and these cells don't, and the errors follow the defect's charge, by about 1 eV for each unit.", "definitions": "A level is the Fermi level at which two relaxed charges are equal in energy, whatever barrier lies between them. A vertical level keeps the atoms of its first charge, and has no attraction between electron and hole. Each method's edges are its own highest filled and lowest empty levels of the same cell with nothing added. They can be tail states, and they and the film's own traps can lie on the miscoordinated atoms that a fast quench leaves. U is the level at which a charge gains an electron less that at which it loses one. It is given only at sites where every carrier is on or beside the defect, so its mean needn't be the difference of the mean levels. A carrier counts as spread if under about half of it lies in a sphere of 15 atoms' volume. So small a cell can't hold a shallow, hydrogen-like state. A state with no unpaired electron is spin-restricted. Each method has its own state of each charge, which is the lowest that it found, except that one with a spread carrier has to be 0.7 eV lower to count, and one with a carrier trapped elsewhere 0.5 eV. Charges that weren't tried can be lower, as the film itself can trap further carriers. A bond is any contact within 0.45 Å of the covalent radii's sum that no third atom bridges at over 80°. Formation energies have the Fermi level at the method's own valence edge, and exchange atoms with Cl₂ molecules. They leave out what the glass itself gained, where undoing the defect shows a gain. An atom's spin or share is that in its Voronoi cell.", "charges_tried": ["+1", "0", "−1"], "site": "6 of 6", "place_angstrom": [2.54, 3.84, 3.64], "the_host_cells_atoms_by_number_of_bonds_in_r2scan": {"N": {"2": 1, "3": 60, "4": 3}, "Si": {"4": 46, "5": 2}}, "structure_before_relaxing_made_from_the_r2scan_host": {"lattice_angstrom": [[10.866, -0.088, 0.295], [-0.088, 10.494, 0.04], [0.295, 0.04, 10.724]], "positions_angstrom": {"N1": [0.56, 8.47, 8.02], "N2": [6.77, 1.31, 4.65], "N3": [5.46, 4.02, 6.15], "N4": [11.08, 0.32, 6.67], "N5": [6.6, 5.44, 7.87], "N6": [0.58, 2.93, 6.94], "N7": [1.44, 10.17, 0.39], "N8": [7.88, 6.0, 10.3], "N9": [8.5, 2.17, 2.71], "N10": [9.16, 0.1, 4.57], "N11": [7.4, 5.54, 5.11], "N12": [8.8, 4.0, 6.97], "N13": [10.14, 1.67, 0.5], "N14": [2.56, 9.46, 6.2], "N15": [0.53, 8.18, 5.36], "N16": [10.78, 8.97, 2.85], "N17": [2.85, 3.93, 5.92], "N18": [7.27, 5.29, 2.46], "N19": [3.77, 9.6, 8.88], "N20": [6.74, 8.08, 8.52], "N21": [9.9, 2.83, 4.82], "N22": [2.49, 5.02, 10.79], "N23": [3.82, 8.86, 0.98], "N24": [2.73, 0.16, 2.77], "N25": [8.17, 10.1, 2.03], "N26": [4.64, 6.51, 2.17], "N27": [5.17, 9.72, 3.69], "N28": [9.37, 2.07, 8.68], "N29": [5.74, 4.02, 1.01], "N30": [5.74, 1.39, 2.04], "N31": [5.2, 10.49, 7.02], "N32": [3.22, 2.82, 1.86], "N33": [2.08, 2.42, 10.16], "N34": [2.97, 1.57, 7.5], "N35": [4.16, 4.04, 8.75], "N36": [0.48, 3.46, 2.01], "N37": [10.99, 0.88, 2.86], "N38": [0.36, 0.39, 8.91], "N39": [8.87, 3.8, 0.54], "N40": [10.94, 6.4, 10.22], "N41": [3.0, 8.14, 3.52], "N42": [2.31, 6.0, 8.01], "N43": [2.71, 6.46, 5.18], "N44": [4.73, 4.79, 3.91], "N45": [5.19, 7.09, 4.96], "N46": [8.89, 6.88, 6.83], "N47": [2.33, 7.55, 10.11], "N48": [9.02, 7.32, 1.6], "N49": [9.65, 6.61, 4.09], "N50": [7.03, 9.1, 5.88], "N51": [7.68, 1.71, 10.8], "N52": [6.64, 2.66, 8.36], "N53": [9.05, 9.47, 7.54], "N54": [0.88, 6.53, 1.98], "N55": [0.31, 5.39, 5.89], "N56": [9.08, 8.6, 9.98], "N57": [6.46, 8.27, 0.68], "N58": [6.57, 10.36, 9.38], "N59": [4.82, 1.87, 10.21], "N60": [4.96, 6.52, 9.99], "N61": [7.26, 7.85, 3.43], "N62": [4.25, 1.96, 4.33], "N63": [1.7, 2.18, 4.42], "N64": [8.2, 1.24, 6.52], "Si65": [0.89, 9.34, 6.56], "Si66": [2.95, 9.13, 10.43], "Si67": [10.32, 6.74, 5.67], "Si68": [1.88, 3.47, 0.88], "Si69": [6.73, 0.32, 6.06], "Si70": [2.07, 5.41, 6.33], "Si71": [3.76, 9.37, 2.68], "Si72": [5.75, 5.49, 5.22], "Si73": [10.85, 1.45, 8.01], "Si74": [4.27, 3.53, 5.05], "Si75": [6.41, 1.53, 9.67], "Si76": [9.79, 2.87, 1.7], "Si77": [5.62, 3.99, 7.84], "Si78": [1.17, 6.35, 0.41], "Si79": [3.48, 2.45, 9.13], "Si80": [1.11, 10.22, 2.11], "Si81": [9.62, 10.22, 3.07], "Si82": [3.46, 5.54, 9.41], "Si83": [9.39, 6.96, 10.65], "Si84": [1.24, 7.14, 8.8], "Si85": [5.44, 9.52, 8.44], "Si86": [6.53, 6.42, 9.26], "Si87": [8.01, 6.3, 3.68], "Si88": [8.48, 1.75, 4.43], "Si89": [5.54, 5.07, 2.37], "Si90": [2.92, 1.78, 3.28], "Si91": [7.44, 4.7, 0.83], "Si92": [7.69, 8.43, 1.91], "Si93": [6.12, 8.46, 4.52], "Si94": [4.84, 7.47, 0.77], "Si95": [11.19, 2.34, 3.77], "Si96": [7.95, 5.44, 6.74], "Si97": [9.18, 2.37, 10.31], "Si98": [10.43, 7.3, 2.68], "Si99": [4.79, 2.54, 1.08], "Si100": [10.35, 3.78, 6.24], "Si101": [3.87, 6.66, 3.83], "Si102": [8.17, 2.56, 7.61], "Si103": [7.41, 8.99, 9.97], "Si104": [7.93, 8.29, 7.11], "Si105": [7.45, 1.14, 1.7], "Si106": [10.16, 9.35, 8.9], "Si107": [2.25, 8.09, 5.03], "Si108": [3.48, 10.44, 7.3], "Si109": [5.49, 0.96, 3.66], "Si110": [2.04, 2.47, 6.17], "Si111": [0.99, 1.05, 10.33], "Si112": [9.46, 0.06, 6.2], "Cl113": [2.54, 3.84, 3.64]}}, "gap_in_hse06_ev": 3.91, "gap_in_r2scan_ev": 3.02, "levels": [{"charges": "+1/0", "above_valence_edge_in_hse06_ev": 1.59, "below_conduction_edge_in_hse06_ev": 2.32, "above_valence_edge_in_r2scan_ev": 0.75}, {"charges": "0/−1", "above_valence_edge_in_hse06_ev": 1.41, "below_conduction_edge_in_hse06_ev": 2.5, "above_valence_edge_in_r2scan_ev": 0.83}, {"charges": "+1/−1", "above_valence_edge_in_hse06_ev": 1.5, "below_conduction_edge_in_hse06_ev": 2.41, "above_valence_edge_in_r2scan_ev": 0.79}], "vertical_levels": [{"from_charge": "0", "to_charge": "−1", "above_valence_edge_in_hse06_ev": 2.74, "below_conduction_edge_in_hse06_ev": 1.17}, {"from_charge": "−1", "to_charge": "0", "above_valence_edge_in_hse06_ev": 0.34, "below_conduction_edge_in_hse06_ev": 3.57}], "u_by_charge_in_hse06_ev": {"0": -0.18}, "states_in_hse06": [{"charge": "+1", "unpaired_electrons": 0, "carriers": "on or beside the defect", "lowest_of_the_charges_tried_at_fermi_levels": "below 1.50 eV", "formation_energy_in_hse06_ev": -0.6, "formation_energy_in_r2scan_ev": -0.06, "correction_included_in_hse06_ev": 0.41, "bonds_of_the_added_Cl": "N at 1.67 Å", "new_bonds_between_anions": ["N54–Cl113 at 1.67 Å"], "other_minima": [{"uncorrected_energy_over_this_in_hse06_ev": 1.38, "unpaired_electrons": 2, "carriers": "some trapped elsewhere in the film"}], "unpaired_electrons_tried_in_either_method": [0, 2], "starts": {"HSE06": 2, "r²SCAN": 16}, "largest_force_ev_per_angstrom": 0.022, "relaxed_positions_of_atoms_that_moved_over_0.15_angstrom": {"N43": [2.83, 6.52, 5.36], "N54": [0.75, 6.48, 1.89], "Cl113": [1.62, 5.66, 3.06]}}, {"charge": "0", "unpaired_electrons": 1, "carriers": "on or beside the defect", "formation_energy_in_hse06_ev": 0.99, "formation_energy_in_r2scan_ev": 0.69, "bonds_of_the_added_Cl": "Si at 2.23 Å", "atoms_with_most_spin": [{"atom": "N54", "spin": 0.49, "from_the_added_atom_angstrom": 2.2, "bonds": "Si at 1.62, Si at 1.65 Å"}, {"atom": "Cl113", "spin": 0.38}], "unpaired_electrons_tried_in_either_method": [1], "starts": {"HSE06": 1, "r²SCAN": 15}, "largest_force_ev_per_angstrom": 0.015, "relaxed_positions_of_atoms_that_moved_over_0.15_angstrom": {"N43": [2.87, 6.56, 5.46], "N54": [0.81, 6.63, 1.86], "Cl113": [2.08, 5.31, 3.13]}}, {"charge": "−1", "unpaired_electrons": 0, "lowest_of_the_charges_tried_at_fermi_levels": "above 1.50 eV", "formation_energy_in_hse06_ev": 2.4, "formation_energy_in_r2scan_ev": 1.52, "correction_included_in_hse06_ev": 0.04, "bonds_of_the_added_Cl": "Si at 2.12 Å", "unpaired_electrons_tried_in_either_method": [0], "starts": {"HSE06": 1, "r²SCAN": 11}, "largest_force_ev_per_angstrom": 0.045, "relaxed_positions_of_atoms_that_moved_over_0.15_angstrom": {"N43": [2.87, 6.58, 5.49], "N44": [5.0, 4.58, 3.89], "N45": [5.22, 6.98, 4.86], "N54": [0.83, 6.72, 1.85], "Si101": [3.75, 6.55, 3.82], "Cl113": [2.33, 5.08, 3.26]}}]}